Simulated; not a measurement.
{"formula": "ScNbNi2Sn2", "space_group": "R3m", "property": "electric field gradients and quadrupole couplings", "method": {"name": "r²SCAN", "program": "our DFT code", "known_error": "In our tests on 74 crystals, 83 quadrupole couplings of various elements lay typically 10% from the measured ones, and within 25% four times in five, though small ones can be far off."}, "notes": ["The gradients are for atoms at rest. Vzz is the tensor's principal value of largest size. A coupling is the size of eQVzz/h, for the isotope's tabulated quadrupole moment Q (Stone, IAEA, INDC(NDS)-0833, 2021). A site's number counts its element's sites in the structure's order.", "Spin–orbit coupling is left out, which can move the gradients at and beside Sn. In our tests it moved some heavy elements' by next to nothing, and Bi's in Bi₂Se₃ by over half.", "The remaining notes are on the crystal's structure and ground state.", "In an intermetallic compound, boride, carbide or silicide of a transition metal, the gap in r²SCAN can be too wide as well as too narrow."], "caution": "Some of these results are doubtful; see the notes after them.", "structure": {"cell": {"a": 4.255, "c": 20.932}, "sites": [["Sc", "3a", 0, 0, 0], ["Nb", "3a", 0, 0, 0.4976], ["Ni", "3a", 0, 0, 0.3787], ["Ni", "3a", 0, 0, 0.8703], ["Sn", "3a", 0, 0, 0.2492], ["Sn", "3a", 0, 0, 0.7491]], "relaxed_in": "r²SCAN", "starting_structure": "a calculated one from the Materials Project"}, "values": {"sites": {"Sc": {"Vzz_1e21_V_per_m2": 0.65, "asymmetry": 0.0, "isotope": "45Sc", "quadrupole_coupling_size_MHz": 3.45, "highest_NQR_line_MHz": 0.74}, "Nb": {"Vzz_1e21_V_per_m2": -2.59, "asymmetry": 0.0, "Vzz_axis": "along c (towards a neighbouring Ni)", "isotope": "93Nb", "quadrupole_coupling_size_MHz": 20.0, "highest_NQR_line_MHz": 3.34}, "Ni1": {"Vzz_1e21_V_per_m2": 3.4, "asymmetry": 0.0, "isotope": "61Ni", "quadrupole_coupling_size_MHz": 13.3, "highest_NQR_line_MHz": 6.66}, "Ni2": {"Vzz_1e21_V_per_m2": -2.35, "asymmetry": 0.0, "isotope": "61Ni", "quadrupole_coupling_size_MHz": 9.19, "highest_NQR_line_MHz": 4.59}, "Sn1": {"Vzz_1e21_V_per_m2": -3.05, "asymmetry": 0.0}, "Sn2": {"Vzz_1e21_V_per_m2": 2.97, "asymmetry": 0.0}}}, "ground_state": {"method": "r²SCAN", "program": "our DFT code", "energy_above_hull_meV_per_atom": 0, "magnetic_order": "none"}, "notes_on_the_results": {"notes": ["By Löwdin's projections, Nb's d orbitals hold 4.31 electrons, and dxy + dx²−y² − (dxz + dyz)/2 − dz² is −0.12, with z along the axis of Vzz. These counts move charge from anions to cations, so they compare only between sites with like neighbours, and to about 0.03 electron. A positive imbalance makes Vzz more positive, but uneven p orbitals, which aren't counted, often outweigh it.", "The gradient at Ni1 and Ni2 is less sure than the known error says. In our repeats of gradients over 0.3 × 10²¹ V/m² that passed our other checks, our DFT code's and VASP's sizes differed by over a quarter at 17 of 48 sites of Ni and 12 of 44 of Ir, against 4% of all others."]}, "run_times": {"this_property": ["Our DFT code, r²SCAN single point with electric field gradients (6 atoms, 392 k-points): 15 s on 4 vCPUs (AMD EPYC).", "Our DFT code, r²SCAN single point (6 atoms, 392 k-points): 16 s on 4 vCPUs (AMD EPYC).", "Together these used 2.1 vCPU-minutes."]}}